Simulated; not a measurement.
{"formula": "BaAlSn3", "space_group": "I4mm", "property": "orbital make-up of the electronic states", "method": {"name": "r²SCAN, with Löwdin's projections of the states", "program": "our DFT code", "known_error": "In our tests on 61 crystals, our DFT code and VASP agreed within 0.05 eV on a centre and 1 point on a share nine times in ten, but another choice of orbitals often changes a share by 10 to 60% of itself, and typically moves a centre by 0.1 eV, or by 0.3 for an early metal's d and 0.7 for a metal's p."}, "notes": ["Our DFT code projects the states on free atoms' orbitals, made orthogonal by Löwdin's method, and our own script averages over energy, so counts and shares are approximate.", "A shell's centre is the mean energy of the middle 80% of its filled states, over all its element's atoms, and its marks are the means around their 10% and 90% points. Its count includes its share of the bonds, so a formally empty shell has one too.", "Energies are from the Fermi level, and states are counted down to −17 eV. A shell may have gaps between its marks, so its centre is a mean and needn't be a level. Weight in a distant band can pull a mark far out, and the centre too.", "Densities of states are of both spins, and are converged to about 5%, except beside narrow peaks and in dips. Those at the Fermi level are averaged over about 0.1 eV, so beside a steep edge they take in its tail.", "The rest of the states lies in shells that aren't named, such as most elements' outer s, or in no orbital, as between the atoms. Most metals' empty p shells aren't projected on, so their neighbours' counts and shares take in part of that weight.", "The empty d shell of Ba is projected on for the shares, and not for the counts.", "The d shell of Ba is wide enough to take in part of the neighbours' states, so its weight at the Fermi level can be too high.", "These states are calculated without spin–orbit coupling, which would split Ba 5p and Sn 5p.", "The remaining notes are on the crystal's structure and ground state.", "r²SCAN puts grey tin, the reference for Sn, about 0.1 eV per atom too far below white tin, the metal (against the real difference in Mehl et al., arXiv:2010.07168). So a metal's formation energy can be about 0.1 eV too high for each Sn atom, as our fit to measured intermetallics also finds, with a wide scatter. That changes its energy above the hull only where elemental Sn is a competing phase."], "structure": {"cell": {"a": 5.334, "c": 10.448}, "sites": [["Ba", "2a", 0, 0, 0], ["Al", "2a", 0, 0, 0.3536], ["Sn", "2a", 0, 0, 0.6182], ["Sn", "4b", 0, 0.5, 0.2512]], "relaxed_in": "r²SCAN", "starting_structure": "a calculated one from the Alexandria database"}, "values": {"filled_shells": {"Ba 5p": {"electrons_per_atom": 6.0, "centre_eV": -14.46, "lower_mark_eV": -14.5, "upper_mark_eV": -14.2}, "Al 3p": {"electrons_per_atom": 2.3, "centre_eV": -3.71, "lower_mark_eV": -8.6, "upper_mark_eV": -1.0}, "Sn 5s": {"electrons_per_atom": 1.5, "centre_eV": -7.35, "lower_mark_eV": -9.9, "upper_mark_eV": -2.5}, "Sn 5p": {"electrons_per_atom": 2.8, "centre_eV": -2.93, "lower_mark_eV": -7.5, "upper_mark_eV": -0.7}}, "states_at_the_fermi_level_per_eV_per_atom": 0.35, "mean_states_per_eV_per_atom_in_ranges_from_the_fermi_level": {"−1.5 to 0 eV": 0.39, "−0.3 to 0 eV": 0.34, "0 to 0.3 eV": 0.34, "0 to 1.5 eV": 0.55}, "shares_at_the_fermi_level_percent": {"Sn 5p": 56, "Ba 5d": 15, "Sn 5s": 11, "Al 3p": 9, "the rest": 9}, "states_at_the_fermi_level_per_eV_per_atom_of_its_element": {"Ba 5d": 0.26, "Al 3p": 0.16, "Sn 5s": 0.061, "Sn 5p": 0.33}}, "ground_state": {"method": "r²SCAN", "program": "our DFT code", "energy_above_hull_meV_per_atom": 58, "magnetic_order": "none"}, "notes_on_the_results": {"notes": ["Within 1.5 eV of the Fermi level the density of states, per eV and atom and averaged over about 0.1 eV, is highest (0.95) at +1.20 eV. Within 1.5 eV of the Fermi level it is lowest (0.33) at −0.20 eV.", "The remaining notes are on the crystal's structure and ground state.", "The crystal's relaxation began in space group Fmm2 with 5 atoms in the primitive cell, and ended within 0.03 Å of the higher symmetry of space group I4mm."]}, "run_times": {"this_property": ["Our DFT code, r²SCAN single point with density of states, 2 runs (5 atoms, 8×8×8 k-mesh, 14×14×14 k-mesh for the density of states): 17 to 21 s each on 16 vCPUs (AMD EPYC).", "Of these, the runs added for the analysis of the shells (methods run: r²SCAN) used 4.5 vCPU-minutes.", "Of these, the runs added for the analysis of the Fermi level (methods run: r²SCAN) used 5.6 vCPU-minutes.", "A calculation may also rest on runs that weren't added for it."]}}